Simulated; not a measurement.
{"formula": "CaCeH5", "space_group": "I4_1md", "property": "band gap", "method": {"name": "HSE06, without phonons or spin–orbit coupling", "program": "dft", "known_error": "We have no test on such magnets, and in our tests on 44 magnetic insulators of 3d metals HSE06 missed the measured gap by 0.7 eV on average."}, "notes": ["The remaining notes are on the crystal's structure and ground state.", "r²SCAN leaves the 4f electron of trivalent Ce at the Fermi level, which can make an insulator a metal. A partly filled 4f shell has several states in r²SCAN, and a calculation can end in one that is up to 0.1 eV per atom above the lowest.", "r²SCAN can give a metal moments that are too large, or that the real one lacks, and can choose the wrong order."], "caution": "The crystal's structure or ground state is in some doubt; see the notes after the results.", "structure": {"cell": {"a": 5.461, "c": 10.731}, "sites": [["Ca", "4a", 0, 0, 0], ["Ce", "4a", 0, 0, 0.473], ["H", "4a", 0, 0, 0.2469], ["H", "16c", 0.2199, 0.2521, 0.8627]], "relaxed_in": "r²SCAN", "starting_structure": "a calculated one, made by putting other elements into a structure from the Materials Project or the Crystallography Open Database and relaxing it with the learned potential PET-OMat"}, "values": {"band_gap_eV": 1.49, "gap_type": "direct", "valence_top_at": "Γ", "conduction_bottom_at": "Γ", "least_direct_gap_eV": 1.49}, "ground_state": {"method": "r²SCAN", "program": "dft", "energy_above_hull_meV_per_atom": 17, "band_gap_eV": 0.0, "magnetic_order": "ferromagnetic", "kind_of_order_is_decided_in_this_method": false}, "notes_on_the_results": {"notes": ["Both edges belong to the majority spin.", "The structure was relaxed as a metal's, since r²SCAN leaves it no gap.", "The remaining notes are on the crystal's structure and ground state.", "The magnetic order is undecided, since the lowest states are too close to rank with confidence.", "A distortion to a lower symmetry shifts atoms by up to 0.06 Å, which is averaged out in the structure that is given.", "The ground state's bands, in r²SCAN, touch or overlap only slightly, and that functional can close a real gap."]}, "run_times": {"this_property": ["HSE06 single point with band energies (14 atoms, 100 k-points, bands at 6 k-points, spin-polarised): 42 min on 16 vCPUs (Intel Xeon)."]}}